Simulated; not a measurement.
{"film": "amorphous Sn–Zn oxide (Sn:Zn = 2:1)", "atoms_in_a_cell": {"Sn": 38, "Zn": 19, "O": 95}, "method": "Plane-wave PAW calculations in our DFT code, on periodic amorphous cells of 52 to 72 metal atoms, which a learned potential quenched and r²SCAN relaxed. The other methods are single points there, and the nuclei are at rest. DD-PBE0 has 1/ε∞ of exact exchange, and HISS is a double range-separated hybrid. DD-RSH-CAM has Thomas and Fermi's range here, counting any filled outer d shells, which isn't fitted to ε(q) as the published method's is. In the gaps that share is 0.261 and that range 1.28 Å⁻¹, while for ε∞ DD-PBE0's share is 1.11 over r²SCAN's ε∞ of the cell. The structures are from the one k-point (¼, ¼, ¼), and the levels and masses from a 2×2×2 mesh that includes Γ. Permittivities are by perturbation theory, with the field on a shifted 2×2×2 mesh in r²SCAN, and at that one k-point in DD-PBE0, which lowered a hybrid's ε∞ by 1% in a cell of InGaZnO₄. The middle of the smooth cutoff is at 540 eV, or 510 in the hybrids and 570 in TASK, and the ageing's trials were at 330.", "film's_making": "The film is modelled by 6 cubic and periodic cells of 152 atoms, with no surface and no hydrogen of their own. They're fully oxidised (Sn at +4, Zn at +2), so no cation dopes them, and they have no carriers. A learned potential cooled each from a melt, at 30 K/ps from 1,900 to 700 K, at no pressure. Its cations began mixed at random, and cells so small can't show whether they would separate. r²SCAN relaxed the cells to zero pressure, though a cube keeps a shear stress, mostly of 1 to 2 GPa, and aged them: it put a vacancy (neutral, and +2) or a proton at each O, or a hydride beside each metal atom, relaxed, undid that and relaxed again, and kept forms that were over 0.04 eV lower with no O–O or metal–metal bond. A wider search can still find lower ones. A sputtered or ALD film isn't made so, and its structure may differ.", "definitions": "The gap is from the highest filled level to the lowest empty one. The former is a localised tail state, so it isn't a Tauc gap. An edge's zero is the electrostatic potential within 0.5 Å of the O nuclei, less the free atom's, as a mean. It depends on the PAW datasets, so only changes between films in one method mean anything. Those aren't band offsets, since the zero moves with O's neighbours, as a core level does. The mass is the mean of three at the conduction band's minimum, with no carriers. The ions' part is harmonic and at fixed strain, and one soft mode can raise it greatly, so a film's is its cells' median. A metal atom is bonded to each O within 2.6 Å for Sn and 2.5 Å for Zn. The number of atoms that a state is spread over is the inverse of the sum of their shares' squares. Bragg strength is the mean of the three largest |⟨exp(ik·r)⟩|², and crystal-like atoms are counted by Steinhardt's q₆, each for the more ordered of the cations and the anions. A cell that passed 0.35 or 25% was dropped.", "known_errors": "The following tests are of the same methods in amorphous In–Ga–Zn oxides, and not in this film. In one cell of InGaZnO₄, Γ alone gave gaps within 0.05 eV (1.1%) of this mesh's in r²SCAN, TASK, HSE06, PBE0, DD-RSH-CAM and G₀W₀, and finer meshes raised r²SCAN's ε∞ by 0.4%. G₀W₀'s gap there, at Γ, was 21% wider from HSE06 than from r²SCAN. Before any ageing, eight cells of InGaZnO₄ that were three times as large had mean gaps at Γ 11 ± 4% narrower in r²SCAN and 7 ± 2% in HSE06 than eight of 168 atoms (with standard errors). So the gap isn't converged in size, probably since a larger cell holds a deeper tail state. In r²SCAN those cells were 1.3 ± 0.8% denser, and their mean bonds 0.1 to 0.2% longer. For ten cells drawn at random across the films, r²SCAN in VASP (at 600 eV, with its own PAW datasets) gave gaps at Γ 1.2 to 2.7% narrower than our DFT code's, and pressures of 0.8 to 1.1 GPa, which our DFT code's stiffnesses turn into 0.8 to 1.2% more volume. With harder datasets, at 750 eV and Γ alone, one of them had −0.6 GPa.", "lab_check": "Measured amorphous oxides with Sn, Si or Mg were compared with the nearest of our films, or with a mean of two. Films with W, Al, Hf or any other added cation weren't checked, nor were any masses, edges or permittivities. Four densities, of In–Si and In–Sn oxides, were 7.2% off in r²SCAN (root mean square), and their changes by 60% of the measured ones, which misses our bars of 5 and 50%. In–Si's three were 5 to 9% too high and In–Sn's 4% too low, but they were measured in different ways. With no bar set, ours were 16 and 21% denser than an ALD Sn–Zn oxide and SnO₂ from solution. The peaks of nine In–O, Sn–O and Zn–O bond lengths were 0.8% off (root mean square), within our bar of 2%. Against six measured gaps of oxides with Sn or Mg, HSE06's were 17 to 45% too narrow (31% on average), which misses our bar of 15%, r²SCAN's 63% and TASK's 36%, while DD-RSH-CAM's were on average 18% too wide. HISS's and DD-PBE0's were 12 and 15% off, either way (root mean squares). No method gave the changes from film to film better than guessing none, though the papers' ways of reading a gap differ by about as much as their films do. A measured gap is an extrapolated onset, which leaves out the tail states that set these.", "cell": 1, "structure_in_r²SCAN": {"cube's_side_Å": 12.4927, "positions_Å": ["Sn 11.246 4.155 6.827", "Sn 5.311 12.051 10.743", "Sn 11.601 9.169 4.062", "Sn 3.811 9.821 0.110", "Sn 0.046 0.194 6.331", "Sn 8.011 7.475 9.321", "Sn 9.138 1.553 6.341", "Sn 2.586 6.885 0.975", "Sn 7.483 2.508 11.981", "Sn 11.588 7.147 9.166", "Sn 8.169 4.194 8.832", "Sn 6.028 4.027 5.998", "Sn 3.550 1.482 2.349", "Sn 2.493 4.819 6.613", "Sn 3.008 1.930 5.848", "Sn 5.362 9.376 9.005", "Sn 0.930 2.873 0.386", "Sn 11.691 3.543 10.178", "Sn 3.543 10.982 6.220", "Sn 2.043 4.364 2.993", "Sn 9.107 5.641 11.542", "Sn 10.326 10.470 7.385", "Sn 5.213 11.318 3.584", "Sn 12.474 12.419 9.521", "Sn 10.833 0.472 12.153", "Sn 12.243 2.435 3.946", "Sn 2.035 12.406 12.354", "Sn 4.117 3.788 0.047", "Sn 8.684 4.093 4.216", "Sn 10.283 9.979 10.883", "Sn 6.992 9.556 6.155", "Sn 9.829 7.776 1.318", "Sn 7.077 8.728 12.128", "Sn 9.860 3.349 1.434", "Sn 7.759 11.629 0.444", "Sn 9.557 6.970 6.489", "Sn 10.182 12.405 3.147", "Sn 2.574 7.634 7.911", "Zn 0.943 8.755 11.569", "Zn 7.991 11.755 8.542", "Zn 12.338 5.792 12.338", "Zn 0.742 9.737 6.662", "Zn 11.257 6.004 3.635", "Zn 5.100 8.498 2.364", "Zn 1.389 11.962 3.591", "Zn 2.820 0.901 8.861", "Zn 4.475 7.083 10.996", "Zn 12.203 10.337 1.138", "Zn 5.374 2.885 9.445", "Zn 2.127 9.197 3.453", "Zn 0.405 6.960 5.881", "Zn 5.951 0.812 6.608", "Zn 7.340 1.278 3.224", "Zn 2.357 4.096 9.616", "Zn 8.287 9.652 3.102", "Zn 7.215 7.000 3.998", "Zn 4.006 6.594 4.649", "O 2.676 3.769 4.829", "O 11.044 11.952 1.387", "O 6.246 11.260 9.111", "O 10.093 8.450 7.880", "O 9.767 4.127 10.256", "O 3.995 11.902 12.329", "O 0.888 1.940 5.607", "O 9.736 11.086 9.188", "O 3.553 10.322 4.294", "O 5.271 8.289 0.387", "O 3.529 0.330 7.105", "O 8.202 7.143 0.141", "O 5.843 3.014 0.414", "O 9.830 5.179 5.498", "O 4.060 3.877 10.531", "O 8.220 6.085 7.790", "O 1.510 11.480 5.633", "O 6.213 7.965 10.416", "O 2.878 3.064 7.572", "O 2.398 12.380 1.890", "O 10.055 10.378 3.471", "O 9.900 4.853 2.799", "O 10.848 1.973 2.549", "O 2.364 5.650 8.470", "O 11.393 7.731 2.620", "O 10.921 5.957 7.699", "O 2.756 6.219 2.961", "O 8.892 0.653 4.525", "O 3.091 8.662 1.847", "O 7.286 2.782 10.058", "O 9.479 3.203 7.620", "O 0.476 10.272 2.908", "O 4.573 1.116 9.732", "O 11.993 0.304 4.190", "O 3.810 3.498 2.193", "O 0.490 5.036 6.148", "O 8.196 2.895 2.672", "O 4.214 10.257 10.428", "O 8.116 9.713 1.103", "O 0.907 0.865 8.047", "O 7.056 8.693 8.070", "O 0.921 8.565 4.843", "O 8.484 9.097 10.633", "O 8.053 7.960 5.560", "O 8.425 4.170 0.233", "O 12.245 10.998 8.076", "O 12.259 5.620 10.372", "O 6.351 3.867 7.954", "O 9.309 1.746 0.185", "O 1.288 2.448 2.481", "O 5.135 10.401 1.851", "O 12.254 3.388 8.323", "O 1.817 0.052 10.365", "O 2.906 8.141 11.691", "O 0.748 7.345 0.455", "O 8.434 10.781 6.736", "O 9.310 11.658 11.711", "O 7.015 5.150 4.582", "O 7.634 0.866 7.486", "O 11.805 11.391 11.140", "O 2.551 9.626 7.392", "O 11.520 3.589 0.113", "O 4.158 7.724 9.030", "O 9.810 6.955 10.138", "O 1.097 3.256 10.860", "O 7.723 2.847 5.490", "O 1.618 10.408 0.043", "O 8.608 7.719 2.892", "O 8.238 12.318 2.213", "O 7.531 5.619 10.238", "O 0.056 4.465 3.519", "O 10.523 6.098 0.406", "O 11.048 7.452 5.184", "O 5.101 9.732 6.937", "O 10.745 2.759 5.354", "O 11.943 8.791 10.292", "O 5.446 0.706 2.774", "O 2.569 6.850 6.042", "O 6.394 10.636 11.855", "O 4.507 5.273 6.054", "O 5.403 7.567 3.907", "O 11.491 10.255 5.791", "O 5.038 2.307 5.756", "O 1.621 4.726 0.907", "O 2.887 2.033 0.255", "O 11.280 1.431 10.356", "O 3.009 0.845 4.173", "O 5.329 11.886 5.493", "O 6.791 10.123 4.202", "O 0.558 7.824 7.836", "O 4.034 5.809 0.032", "O 10.799 9.226 0.257", "O 0.321 0.990 0.143", "O 6.787 0.609 11.889", "O 10.600 0.240 6.921"], "greatest_shear_stress_from_being_held_cubic_GPa": 1.8}, "network_in_r²SCAN": {"percent_of_atoms_by_their_number_of_bonds": {"Sn": {"5": 24, "6": 74, "7": 3}, "Zn": {"3": 5, "4": 63, "5": 26, "6": 5}, "O": {"2": 2, "3": 78, "4": 20}}, "bonds'_quartiles_Å": {"Sn–O": [2.028, 2.058, 2.112], "Zn–O": [1.953, 2.002, 2.08]}, "percent_of_linked_polyhedra_that_share": {"a corner": 74, "an edge": 26, "a face": 0}, "radius_of_a_cell's_widest_void_to_the_nuclei_Å": 2.8, "Bragg_strength": 0.16, "percent_of_crystal-like_atoms": 6, "mean_Bader_charges_e": {"Sn": 2.55, "Zn": 1.34, "O": -1.29}}, "edge_states_in_HSE06": {"highest_filled": {"atoms_that_it_is_spread_over": 13, "percent_on": {"Sn": 2, "Zn": 13, "O": 86}}, "lowest_empty": {"atoms_that_it_is_spread_over": 136, "percent_on": {"Sn": 34, "Zn": 12, "O": 54}}}, "warnings_on_these_values": ["permittivities: soft_polar_mode", "DD-PBE0's ε∞: coarse_field_mesh"], "values": {"gap, in eV": {"r²SCAN": 1.25, "TASK": 2.08, "HSE06": 2.35, "HISS": 3.3, "DD-PBE0": 3.16, "DD-RSH-CAM": 4.01}, "valence edge against a reference at the O atoms, in eV": {"r²SCAN": -10.12, "TASK": -10.59, "HSE06": -10.95, "HISS": -11.97, "DD-PBE0": -11.45, "DD-RSH-CAM": -12.29}, "conduction edge against a reference at the O atoms, in eV": {"r²SCAN": -8.87, "TASK": -8.51, "HSE06": -8.6, "HISS": -8.67, "DD-PBE0": -8.29, "DD-RSH-CAM": -8.27}, "electron's effective mass, in m₀": {"r²SCAN": 0.228, "TASK": 0.277, "HSE06": 0.247}, "optical permittivity ε∞": {"r²SCAN": 4.17, "DD-PBE0": 3.74}, "ions' part of the static permittivity": {"r²SCAN": 9.4}, "density, in g/cm³": {"r²SCAN": 6.19}, "mean Sn–O bond, in Å": {"r²SCAN": 2.081}, "mean Zn–O bond, in Å": {"r²SCAN": 2.032}, "mean number of bonds of Sn": {"r²SCAN": 5.79}, "mean number of bonds of Zn": {"r²SCAN": 4.32}, "mean number of bonds of O": {"r²SCAN": 3.18}}, "ageing_in_r²SCAN": {"trials": 342, "distinct_lower_forms_found,_summed_over_their_rounds": 0, "lower_forms_taken": 0, "each_cell's_fall_in_energy_eV": [0.0], "like_trials_afterwards_at_random_sites": 24, "falls_of_over_0.04_eV_in_those": []}, "note_on_the_runs": "A run of the ageing, or of its test, holds up to about 50 relaxations, of which only the longest gives the steps and atoms below. A figure in a warning there is one run's.", "run_times": ["anneals by molecular dynamics, and relaxations with a learned potential, and not DFT, 3 runs (152 atoms): 97 to 823 s each on one shared H100.", "r²SCAN relaxation of the atoms and the volume, in our DFT code (152 atoms): 109 s on 16 vCPUs (Intel Xeon).", "rough r²SCAN relaxations that age the cell, in our DFT code, 114 runs (151 to 153 atoms): 189 to 1,116 s each on 8 vCPUs (AMD EPYC, Intel Xeon).", "permittivities by perturbation theory, in r²SCAN and then DD-PBE0, in our DFT code (152 atoms): 81 s on one H100.", "single points in r²SCAN, TASK, HSE06, HISS, DD-PBE0, DD-RSH-CAM, with the search for lower states, in our DFT code (152 atoms): 165 s on one H100.", "effective masses by perturbation theory, in r²SCAN, TASK and HSE06, in our DFT code (152 atoms): 25 s on one H100.", "r²SCAN relaxations that test the cell's ageing, in our DFT code (151 atoms): 1,329 s on 16 vCPUs (AMD EPYC)."]}